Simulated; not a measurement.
{"formula": "ZnBeSe2", "space_group": "I-42d", "property": "point defect", "of": {"defect": "F on Se's site"}, "method": {"name": "r²SCAN supercell at one k-point, searched from several starting structures in PBEsol, corrected for its size, and set against HSE06's band edges", "program": "VASP 6.6.1, with our DFT code for the band edges and the permittivity, and pydefect 0.10.1 for the correction", "known_error": "Twenty donors' levels were 0.15 eV from measured ones on average, but the seven deeper than 0.1 eV were 0.4 off and the worst 1.4; formation energies were 0.5 eV off for Schottky and Frenkel pairs, nearly all in halides, and a like calculation of neutral oxygen vacancies was 0.8 eV off."}, "notes": ["Charges from +1 to −3 were calculated, in a supercell of 48 atoms whose images lie 10.1 Å apart. There, at one mean-value k-point, away from Γ, VASP relaxed 19 defect structures with PBEsol, and then, with r²SCAN, the best at each charge that the defect held. A relaxation stops, often at its first step in the second functional, once it is predicted to gain under 4 meV more in the first or 8 meV in the second, and that gain is counted. One that runs out of steps may have up to 50 meV left. The size correction (after Kumagai and Oba) uses a static permittivity of 8.6 to 8.7 by axis.", "F₂ is taken as no richer than at 1000 K and 1 bar, and all else is at 0 K.", "The remaining notes are on the crystal's structure and ground state.", "The gap in r²SCAN is typically 20 to 30% too narrow, by our tests."], "caution": "Some of these results are doubtful; see the notes after them.", "values": {"host_band_gap_eV": 3.61, "stable_charges": [1, -1], "transition_levels": [{"charges": "+1/-1", "above_valence_band_eV": 1.99, "below_conduction_band_eV": 1.62}], "formation_energy_with_fermi_level_at_valence_band_top_eV": {"+1": 0.43, "0": 2.75, "-1": 4.4, "-2": 8.37, "-3": 11.96}, "formation_energy_with_fermi_level_in_mid_gap_eV": 2.24, "growth_for_these_energies": {"favours_the_defect": "most", "chemical_potentials_from_elements_at_0_K_eV": {"F": -5.17, "Se": -1.7}, "in_equilibrium_with": ["the phases into which the crystal would decompose, in its place", "elemental Zn", "solid BeSe from the Materials Project", "solid ZnSe from the Materials Project", "solid BeF₂ from the Materials Project"]}, "capture_of_a_carrier": {"charge_before": 0, "captures": "electron", "zero_phonon_line_eV": 1.96, "relaxation_energy_eV": 1.17, "mean_phonon_energy_meV": 20, "huang_rhys_factor": 58.2, "classical_barrier_to_nonradiative_capture_eV": 0.13, "emission_peak_if_radiative_eV": 0.78, "emission_width_at_300_K_eV": 0.59}}, "structure": {"cell": {"a": 5.434, "c": 10.711}, "sites": [["Zn", "4a", 0, 0, 0], ["Be", "4b", 0, 0, 0.5], ["Se", "8d", 0.2815, 0.25, 0.125]], "relaxed_in": "r²SCAN", "starting_structure": "a calculated one, made by putting other elements into a structure from the Materials Project or the Crystallography Open Database and relaxing it with the learned potential PET-OMat"}, "ground_state": {"method": "r²SCAN", "program": "our DFT code", "energy_above_hull_meV_per_atom": 10, "magnetic_order": "none"}, "notes_on_the_results": {"notes": ["Aligned by the mean electrostatic potential, HSE06's valence-band top lies 0.34 eV below r²SCAN's, and its conduction-band bottom 0.11 eV above r²SCAN's, whose gap is 3.16 eV with the supercell's settings. Unless it is said below, a deep level stays put while those edges move, so its depth changes by that edge's shift.", "The level (+1/−1) takes more than one electron at once (negative U), and there the charge 0 lies 0.33 eV higher.", "At a charge of +1, it has 2 Be at 1.64 Å, where Se had 2 Be at 2.25 Å and 2 Zn at 2.45 Å (of which 2 Zn are now 3.49 to 3.53 Å away), and lies 0.8 Å off the site. At a charge of −1, it has 2 Be at 1.61 Å, where Se had 2 Be at 2.25 Å and 2 Zn at 2.45 Å (of which 2 Zn are now 2.91 to 3.01 Å away), and lies 1.1 Å off the site, and one Zn atom has moved 0.8 Å towards the defect's site.", "At a charge of −3 it or the atoms near it can rearrange, but the best such structure that was found misses being stable by 0.33 eV where it comes nearest: it has 2 Be at 1.58 Å, where Se had 2 Be at 2.25 Å and 2 Zn at 2.45 Å (of which 2 Zn are now 2.93 to 3.00 Å away), and lies 1.4 Å off the site, and 2 Be atoms have moved 0.8 to 0.9 Å towards the defect's site.", "These energies put the crystal 10 meV per atom above its competing phases of other formulas, which is within the functional's error, so it is taken as level with them, which narrows the chemical potentials' range or fixes them.", "At a charge of 0 the defect can capture an electron from the conduction-band bottom, which frees 1.96 eV. The atoms then move, by 5.9 amu^½ Å in mass-weighted distance, and give 1.17 eV to phonons, so the emission peaks at 0.78 eV. Of that relaxation, 0.12 eV is the correction for the cell's size, mostly for the ions' polarisation beyond it. The motion and its forces are only those within the cell. By the forces that set off that motion, the phonons' mean energy is 20 meV, and so the Huang–Rhys factor is 58. That makes the band 0.36 eV wide at half its height in the cold, and 0.59 eV at 300 K. The two states' parabolas cross 0.13 eV up, which is the classical barrier to capture without light. Any error in HSE06's gap passes into these energies. This capture is at the level (0/−1), 1.65 eV above the valence-band top and 1.96 eV below the conduction-band bottom. That isn't among the levels above, since the state at a charge of 0 misses being stable by 0.33 eV where it comes nearest. In that state, with one unpaired electron and 49% of the atoms' spin on two Zn, it has 2 Be at 1.63 Å, where Se had 2 Be at 2.25 Å and 2 Zn at 2.45 Å (of which 2 Zn are now 3.06 to 3.09 Å away), and lies 0.9 Å off the site. Stiff modes rule the phonons' mean energy, so the Huang–Rhys factor is a lower bound. In our tests in GaN, this method's emission peaks were 0.15 to 0.9 eV too low.", "The size correction reaches 2.2 eV, so the energy at a charge of −3 is less sure. Only the nearest neighbours are listed, so longer bonds may be left out. HSE06 often makes so wide a gap too narrow, by a few tenths of an eV or, in the widest, by over 2 eV, so levels may lie further from one edge or both than is given, and one just inside the true gap may be missed. The edges' error also passes into the formation energies of charged states, and of those with a shallow or localised carrier."]}, "run_times": {"this_property": ["Our DFT code, r²SCAN single point (8 atoms, 75 k-points): 7 s on 4 vCPUs (AMD EPYC).", "Our DFT code, HSE06 single point with band energies (8 atoms, 32 k-points, bands at 1 k-point): 26 s on 16 vCPUs (AMD EPYC).", "Our DFT code, r²SCAN single point with band energies (8 atoms, 147 k-points, bands at 4 k-points): 8 s on 4 vCPUs (AMD EPYC).", "Our DFT code, r²SCAN DFPT Γ-point phonons, permittivity and Born charges with their ground state (8 atoms, 75 k-points, further k-points of its own for the field's response): 17 s on 16 vCPUs (AMD EPYC).", "pydefect, finite-size charge corrections, 22 runs: 2 to 3 s each on 4 vCPUs (AMD EPYC), summing to 47 s.", "Its runs, timed or not, include those on the perfect crystal, and any on an element, but not those behind its hull of competing phases."]}}